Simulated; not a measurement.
{"formula": "Ho5Au2Bi", "space_group": "I4/mcm", "property": "plasma frequency and Fermi velocity", "method": {"name": "r²SCAN", "program": "Our DFT code and BoltzTraP2 26.3.1", "known_error": "In our tests on 28 metals, its plasma frequencies missed the measured ones by 13% in the median and were mostly too high, most of all in the magnets Fe and FeSn, at 1.7 and 2.6 times the measured."}, "notes": ["BoltzTraP2 interpolated the bands from 6517 irreducible k-points. The sums over the Fermi surface are at 300 K, without spin–orbit coupling. The plasma frequency is Drude's, unscreened. All electrons are taken to have one mean free path λ, which isn't calculated. Correlations that make electrons heavier are left out.", "The remaining notes are on the crystal's structure and ground state.", "Ho is calculated as trivalent, with its 4f electrons held in the core, so their moment and levels are left out. Its PAW file is pslibrary's, regenerated with an added f projector that was set by agreement with VASP.", "The ground state's values with spin–orbit coupling are our DFT code's without it, plus the changes that VASP finds in r²SCAN, since our DFT code can't add it with our PAW files that hold 4f electrons in the core."], "values": {"plasma_frequency_eV": 2.23, "rms_fermi_velocity_1e5_m_per_s": 2.48, "resistivity_times_mean_free_path_1e-16_ohm_m2": 26.7, "lowest_plasma_frequency_eV": 2.02, "highest_plasma_frequency_eV": 2.59, "resistivity_times_mean_free_path_along_best_axis_1e-16_ohm_m2": 21.5, "resistivity_times_mean_free_path_along_worst_axis_1e-16_ohm_m2": 30.5}, "structure": {"cell": {"a": 8.053, "c": 12.989}, "sites": [["Ho", "4c", 0, 0, 0], ["Ho", "16l", 0.1542, 0.6542, 0.1398], ["Au", "8h", 0.3618, 0.8618, 0], ["Bi", "4a", 0, 0, 0.25]], "relaxed_in": "r²SCAN", "starting_structure": "a calculated one from the Materials Project"}, "ground_state": {"method": "r²SCAN", "program": "our DFT code", "energy_above_hull_meV_per_atom": 11, "magnetic_order_without_4f_moments": "none"}, "notes_on_the_results": {"notes": ["The plasma frequency is 2.02 eV in the ab plane and 2.59 along c, with a root mean square of 2.23. On their own k-mesh, these sums have 0.81 states per eV and atom at the Fermi level.", "The resistivity times λ is 30.5 × 10⁻¹⁶ Ω m² in the ab plane and 21.5 along c, with a harmonic mean of 26.7."]}, "run_times": {"this_property": ["Our DFT code, r²SCAN single point with band energies, 18 runs (16 atoms, 5×5×5 k-mesh): from 12 s (bands at 27 k-points) to 2.7 min (bands at 1,303 k-points) on 16 vCPUs, summing to 22 min.", "BoltzTraP2, band interpolation and Boltzmann transport, 6 runs (16 atoms): from 4 s (8 bands, 27 irreducible k-points) to 52 s (10 bands, 2,266 irreducible k-points) on 4 vCPUs (AMD EPYC), summing to 79 s.", "BoltzTraP2, band interpolation and Boltzmann transport (16 atoms, 10 bands, 6,517 irreducible k-points): 5.4 min on 32 vCPUs (AMD EPYC).", "Together these used 8.9 vCPU-hours."]}}